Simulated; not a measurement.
{"formula": "BiZn2ScO6", "space_group": "R3", "property": "Raman spectrum", "method": {"name": "harmonic modes at Γ, from force constants, Born charges and Raman tensors by perturbation theory in r²SCAN, with Placzek's formula for a powder's areas at 532 nm and 300 K, off resonance", "program": "The DFT code, with our own scripts for the modes, their symmetries and their areas", "known_error": "In our tests on 40 insulators, half of 110 measured Raman lines were met within 1.4%, and nine in ten within 7%; the line of largest area was the one that is measured strongest in 8 of 10 crystals (whose spectra we took from memory), and no efficiency was set against a measured one."}, "notes": ["Strongest means of largest area. Widths aren't calculated, and a narrow line may stand taller.", "Only a few kinds of bond are examined in naming a mode's motion, so it may also stretch others.", "The vibrations are calculated without spin–orbit coupling, which can shift them with such heavy atoms.", "Stability away from Γ wasn't calculated.", "The remaining notes are on the crystal's structure and ground state.", "The gap of an oxide of Zn, Cd, In or tetravalent Sn in r²SCAN is often half the real one."], "caution": "Some of these results are doubtful; see the notes after them.", "structure": {"cell": {"a": 5.319, "c": 14.277}, "sites": [["Bi", "3a", 0, 0, 0], ["Zn", "3a", 0, 0, 0.2152], ["Zn", "3a", 0, 0, 0.7145], ["Sc", "3a", 0, 0, 0.497], ["O", "9b", 0.0047, 0.3064, 0.5977], ["O", "9b", 0.0034, 0.6976, 0.0974]], "relaxed_in": "r²SCAN", "starting_structure": "a calculated one from the Alexandria database"}, "values": {"lines_allowed_by_symmetry": 18, "strongest_line_cm-1": 642, "strongest_line_percent_of_area": 52, "strongest_line_efficiency_1e-9_per_cm_per_sr": 1700, "total_efficiency_1e-9_per_cm_per_sr": 3200, "lines": [{"frequency_cm-1": 101, "symmetry": "A", "area_percent_of_strongest": 4, "kinetic_energy_and_motion": "Zn 83%"}, {"frequency_cm-1": 131, "symmetry": "A", "area_percent_of_strongest": 4, "kinetic_energy_and_motion": "Zn 72%, O 17%; stretches Zn–O"}, {"frequency_cm-1": 132, "symmetry": "E", "area_percent_of_strongest": 16, "kinetic_energy_and_motion": "Zn 55%, O 42%; stretches Zn–O"}, {"frequency_cm-1": 183, "symmetry": "E", "area_percent_of_strongest": 1, "kinetic_energy_and_motion": "Zn 58%, Bi 28%"}, {"frequency_cm-1": 213, "symmetry": "E", "area_percent_of_strongest": 6, "kinetic_energy_and_motion": "O 60%, Zn 19%"}, {"frequency_cm-1": 223, "symmetry": "A", "area_percent_of_strongest": 4, "kinetic_energy_and_motion": "O 67%, Bi 18%"}, {"frequency_cm-1": 258, "symmetry": "E", "area_percent_of_strongest": 2, "kinetic_energy_and_motion": "O 65%, Sc 24%"}, {"frequency_cm-1": 291, "symmetry": "A", "area_percent_of_strongest": 3, "kinetic_energy_and_motion": "Sc 66%"}, {"frequency_cm-1": 296, "symmetry": "E", "area_percent_of_strongest": 2, "kinetic_energy_and_motion": "Sc 41%, O 30%, Zn 21%"}, {"frequency_cm-1": 372, "symmetry": "A", "area_percent_of_strongest": 4, "kinetic_energy_and_motion": "O 91%"}, {"frequency_cm-1": 377, "symmetry": "E", "area_percent_of_strongest": 5, "kinetic_energy_and_motion": "O 84%; stretches Zn–O"}, {"frequency_cm-1": 445, "symmetry": "E", "area_percent_of_strongest": 10, "kinetic_energy_and_motion": "O 96%; stretches Zn–O"}, {"frequency_cm-1": 447, "symmetry": "A", "area_percent_of_strongest": 19, "kinetic_energy_and_motion": "O 100%; stretches Zn–O"}, {"frequency_cm-1": 489, "symmetry": "A", "area_percent_of_strongest": 4, "kinetic_energy_and_motion": "O 96%; stretches Sc–O and Zn–O"}, {"frequency_cm-1": 503, "symmetry": "E", "area_percent_of_strongest": 7, "kinetic_energy_and_motion": "O 98%; stretches Sc–O"}, {"frequency_cm-1": 535, "symmetry": "A", "area_percent_of_strongest": "<1", "kinetic_energy_and_motion": "O 97%; stretches Zn–O"}, {"frequency_cm-1": 580, "symmetry": "E", "area_percent_of_strongest": 2, "kinetic_energy_and_motion": "O 97%"}, {"frequency_cm-1": 642, "symmetry": "A", "area_percent_of_strongest": 100, "kinetic_energy_and_motion": "O 100%; stretches Sc–O"}], "optical_modes_by_where_symmetry_allows_them": {"Raman and infrared": "9A + 9E"}, "mean_electronic_permittivity": 5.04}, "ground_state": {"method": "r²SCAN", "program": "dft", "energy_above_hull_meV_per_atom": 32, "magnetic_order": "none"}, "notes_on_the_results": {"notes": ["In the vibration at 642 cm⁻¹, with the largest move of an atom taken as 0.1 Å, the first-order changes of length include −0.03 to +0.04 Å for Zn–O (2.00 to 2.33 Å long, and changing most at 2.00), +0.08 to +0.09 Å for Sc–O (2.07 to 2.16 Å long, and changing most at 2.07) and −0.09 Å for Bi–O (2.09 to 2.13 Å long).", "For the three strongest lines, the sites with at least 15% of the kinetic energy are: O2 (51%) and O1 (49%) in the A line at 642 cm⁻¹; O1 (64%) and O2 (35%) in the A line at 447 cm⁻¹; Zn1 (38%), O2 (22%), O1 (21%) and Zn2 (16%) in the E line at 132 cm⁻¹. An element's sites are numbered in the structure's order.", "With a least direct gap of only 1.79 eV in r²SCAN, the Raman strengths are rough, and in our test a gap of 1.2 eV gave ZnO the wrong strongest line. They grow fast as a gap narrows, so any error in the gap shows in them, and a laser of 2.33 eV that is near the real gap, or above it, gives other strengths, by resonance.", "Polar modes are given at their transverse frequencies, with only the Raman area that is scattered within about 15 cm⁻¹ of those. Their longitudinal and oblique waves scatter at other frequencies, up to 653 cm⁻¹, and are left out of the lines, the total and the shares."]}, "run_times": {"this_property": ["r²SCAN DFPT Γ-point phonons, permittivity and Born charges with their ground state (10 atoms, 5×5×5 k-mesh, further k-points of its own for the field's response): 38 s on 16 vCPUs (Intel Xeon).", "r²SCAN DFPT Raman tensors and χ⁽²⁾ with their ground state (10 atoms, 5×5×5 k-mesh, further k-points of its own for the field's response): 2.5 min on 16 vCPUs (Intel Xeon).", "Together these used 50 vCPU-minutes."]}}